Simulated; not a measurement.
{"material": "NbAu₂ on Ge(001)", "family": "metallic compounds on silicon and germanium", "design": {"semiconductor": "Ge", "face": "(001)", "contact": "NbAu2"}, "name": "NbAu₂ on Ge(001)", "semiconductor": "Ge", "semiconductor_face": "(001)", "contact": "NbAu2", "contact_structure": "relaxed from COD 1510446", "contact_space_group": "P6/mmm", "spin": "none, so any magnetic order is left out", "terminating_element": null, "segregated_element": null, "method": "Periodic cells of alternating semiconductor and contact, each with two interfaces and its own orientation of the contact, which takes the strain. The learned potential PET-MAD chose each cell's endings and arrangement. Our DFT code then relaxed all but the semiconductor's middle in r²SCAN (PAW, 480 eV). A barrier joins r²SCAN's Fermi level to the bulk's HSE06 band edges through the electrostatic potential in that middle, with spin–orbit coupling in the valence edge. It and the interface energy are means of the cell's two interfaces. The interface energy is against the bulk semiconductor and the strained contact, whose strain energy is the learned potential's, at the chemical potentials given, which are in the middle of any range that is left free, and against the pure element for any added atoms. That with no reservoir has each cell at the potentials that favour it least, of those that the two crystals allow. A relaxation has settled once its forces are under 0.12 eV/Å and the next step promises under 0.03 eV, or once they are under 0.35 eV/Å and two steps have gained under 0.03 eV.", "check_against_measurements": {"summary": "This method failed its comparison with measurements on such contacts. Against published barriers of 12 compound contacts on Si and Ge, half of them sputtered nitrides and most with one reading, it was 0.30 eV off (root mean square). The difference between two contacts was 0.36 eV off, which is worse than the 0.26 eV of predicting none, and had the right sign in only 7 of 18 pairs that differ by 0.2 eV or more. Three of the nitrides, including the worst miss, had an amorphous layer at the interface, which the calculation lacks, but it fails without them too. SiGe and interface energies are unchecked. So these values are this method's, and aren't known to be a real contact's.", "properties": {}}, "known_limit": "In the comparison with measurements, six of the seven contacts on Ge whose electron barriers were calculated under 0.35 eV measure 0.49 to 0.60 eV. So a low calculated electron barrier on Ge, or a high one for holes, is probably not a real contact's.", "notes": ["every interface is clean and at 0 K; the search lets the outer 3 to 4 Å of each crystal mix, which for a reactive metal can take up most or all of the contact, as that may be only 11 Å thick", "the search is short and can miss the lowest arrangement, and the barriers have no image lowering or band bending", "the k-mesh is shifted to leave out the zone's centre, so states at a band's very edge aren't sampled; a negative barrier means that the Fermi level lies in the band, and its size is rough", "VASP supplied the band edges' small steps from the k-mesh to the true extrema, and the spin–orbit shift"], "caution": "Some of these results are doubtful; see the notes after them.", "electron_barrier_eV": 0.64, "hole_barrier_eV": 0.01, "hse06_band_gap_eV": 0.65, "interface_energy_J_per_m2": 0.99, "interface_energy_with_no_reservoir_J_per_m2": 1.1, "values_are": "means over the cells", "cells_without_a_result": 0, "barrier_standard_error_eV": 0.07, "barrier_standard_error_is": "from the 0.14 eV by which such a contact's cells usually scatter", "chemical_potentials_against_the_elements_eV": {"Ge": 0.0, "Nb": -0.25, "Au": -0.13}, "cells": [{"contact_face": "(11-20)", "contact_strains_percent": [-0.6, -2.5], "area_angstrom2": 64.4, "formula": "Au36Ge73Nb16", "electron_barrier_eV": 0.71, "hole_barrier_eV": -0.06, "interface_energy_J_per_m2": 0.87, "k_mesh": [4, 4, 1], "largest_force_eV_per_angstrom": 0.113, "relaxation_settled": true, "thickest_mixed_layer_angstrom": 0.3, "contact_atoms": 52, "contact_atoms_over_3.6_angstrom_from_the_semiconductors": 32, "structure_from_the_learned_potential": {"lattice_angstrom": [[8.027, 0.0, 0.0], [0.0, 8.027, 0.0], [3.979, -0.636, 40.276]], "species": ["Au", "Au", "Au", "Au", "Au", "Au", "Nb", "Nb", "Nb", "Nb", "Nb", "Au", "Au", "Au", "Au", "Au", "Au", "Ge", "Ge", "Ge", "Ge", "Ge", "Ge", "Ge", "Ge", "Ge", "Ge", "Ge", "Ge", "Ge", "Ge", "Ge", "Ge", "Ge", "Ge", "Ge", "Ge", "Ge", "Ge", "Ge", "Ge", "Ge", "Ge", "Ge", "Ge", "Ge", "Ge", "Ge", "Ge", "Ge", "Ge", "Ge", "Ge", "Ge", "Ge", "Ge", "Ge", "Ge", "Ge", "Ge", "Ge", "Ge", "Ge", "Ge", "Ge", "Ge", "Ge", "Ge", "Ge", "Ge", "Ge", "Ge", "Ge", "Ge", "Ge", "Ge", "Ge", "Ge", "Ge", "Ge", "Ge", "Ge", "Ge", "Ge", "Ge", "Ge", "Ge", "Ge", "Ge", "Au", "Au", "Au", "Au", "Au", "Au", "Nb", "Nb", "Ge", "Nb", "Nb", "Nb", "Au", "Au", "Au", "Au", "Au", "Au", "Nb", "Nb", "Nb", "Au", "Au", "Au", "Au", "Au", "Au", "Nb", "Nb", "Nb", "Au", "Au", "Au", "Au", "Au", "Au"], "cartesian_positions_angstrom": [[3.358, 4.671, -17.332], [3.352, 7.337, -17.316], [0.655, 4.668, -17.33], [0.659, 7.334, -17.311], [0.655, 1.988, -17.291], [3.36, 1.991, -17.297], [6.02, 0.657, -17.221], [6.02, 3.32, -17.224], [6.02, 6.005, -17.178], [2.007, 0.631, -15.084], [2.009, 3.372, -15.088], [4.628, 4.671, -14.91], [4.628, 7.338, -14.905], [7.411, 4.675, -14.911], [7.404, 7.341, -14.903], [4.636, 1.991, -14.863], [7.407, 1.996, -14.857], [3.387, 0.026, -12.784], [0.639, 0.026, -12.785], [0.641, 4.009, -12.786], [3.388, 4.005, -12.784], [0.154, 6.03, -11.408], [3.878, 6.03, -11.41], [3.932, 2.017, -11.401], [0.106, 2.018, -11.399], [6.028, 6.024, -10.134], [6.03, 2.012, -10.086], [2.018, 2.014, -9.846], [2.016, 6.028, -9.811], [6.026, 4.028, -8.629], [6.027, 8.022, -8.629], [2.013, 4.012, -8.445], [2.013, 0.015, -8.444], [4.056, 4.019, -7.109], [7.994, 8.029, -7.109], [4.056, 8.03, -7.11], [7.995, 4.018, -7.11], [4.03, 6.024, -5.681], [4.033, 2.011, -5.683], [-0.014, 6.023, -5.681], [-0.018, 2.01, -5.683], [6.02, 2.007, -4.257], [6.02, 6.02, -4.257], [2.007, 2.007, -4.257], [2.007, 6.02, -4.257], [6.02, 4.013, -2.838], [6.02, 8.027, -2.838], [2.007, 4.013, -2.838], [2.007, 8.027, -2.838], [0.0, 0.0, -1.419], [0.0, 4.013, -1.419], [4.013, 0.0, -1.419], [4.013, 4.013, -1.419], [0.0, 2.007, 0.0], [0.0, 6.02, 0.0], [4.013, 2.007, 0.0], [4.013, 6.02, 0.0], [2.007, 6.02, 1.419], [2.007, 2.007, 1.419], [6.02, 6.02, 1.419], [6.02, 2.007, 1.419], [2.007, 8.027, 2.838], [2.007, 4.013, 2.838], [6.02, 8.027, 2.838], [6.02, 4.013, 2.838], [4.013, 4.013, 4.257], [4.013, 0.0, 4.257], [8.027, 4.013, 4.257], [8.027, 0.0, 4.257], [4.037, 6.024, 5.683], [4.037, 2.002, 5.683], [7.994, 6.024, 5.684], [7.994, 2.002, 5.684], [2.002, 6.02, 7.033], [2.002, 2.003, 7.034], [6.014, 1.978, 7.188], [6.014, 6.04, 7.189], [2.004, 4.012, 8.419], [1.996, 8.024, 8.423], [6.011, 4.008, 8.609], [6.011, 8.022, 8.72], [0.063, 4.006, 9.932], [3.936, 4.001, 9.944], [3.867, 8.014, 10.02], [0.124, 8.017, 10.021], [0.585, 2.054, 11.357], [0.583, 5.955, 11.359], [3.399, 2.045, 11.361], [3.399, 5.954, 11.363], [7.393, 4.016, 13.462], [4.605, 4.02, 13.472], [7.345, 1.347, 13.531], [7.347, 6.685, 13.529], [4.637, 6.689, 13.536], [4.635, 1.351, 13.543], [1.98, 5.465, 13.631], [1.978, 2.556, 13.635], [1.964, -0.002, 13.768], [5.991, 2.686, 15.845], [5.99, 5.349, 15.842], [5.989, 0.006, 15.858], [3.324, 4.02, 15.886], [0.631, 4.018, 15.887], [0.61, 1.354, 15.978], [0.613, 6.683, 15.972], [3.34, 6.685, 15.973], [3.339, 1.356, 15.982], [1.975, 2.684, 18.252], [1.975, 5.355, 18.242], [1.975, 0.005, 18.283], [7.323, 1.347, 18.314], [7.329, 4.024, 18.241], [7.321, 6.701, 18.302], [4.656, 1.344, 18.316], [4.651, 4.02, 18.241], [4.66, 6.698, 18.302], [5.986, 2.686, 20.636], [5.987, 5.36, 20.633], [5.986, 0.01, 20.647], [3.309, 1.352, 20.652], [3.31, 4.028, 20.594], [3.304, 6.697, 20.627], [0.642, 1.348, 20.652], [0.64, 4.025, 20.597], [0.646, 6.694, 20.63]]}, "structure_relaxed_in_r2scan": {"lattice_angstrom": [[8.027, 0.0, 0.0], [0.0, 8.027, 0.0], [3.983, -0.638, 40.339]], "species": ["Au", "Au", "Au", "Au", "Au", "Au", "Nb", "Nb", "Nb", "Nb", "Nb", "Au", "Au", "Au", "Au", "Au", "Au", "Ge", "Ge", "Ge", "Ge", "Ge", "Ge", "Ge", "Ge", "Ge", "Ge", "Ge", "Ge", "Ge", "Ge", "Ge", "Ge", "Ge", "Ge", "Ge", "Ge", "Ge", "Ge", "Ge", "Ge", "Ge", "Ge", "Ge", "Ge", "Ge", "Ge", "Ge", "Ge", "Ge", "Ge", "Ge", "Ge", "Ge", "Ge", "Ge", "Ge", "Ge", "Ge", "Ge", "Ge", "Ge", "Ge", "Ge", "Ge", "Ge", "Ge", "Ge", "Ge", "Ge", "Ge", "Ge", "Ge", "Ge", "Ge", "Ge", "Ge", "Ge", "Ge", "Ge", "Ge", "Ge", "Ge", "Ge", "Ge", "Ge", "Ge", "Ge", "Ge", "Au", "Au", "Au", "Au", "Au", "Au", "Nb", "Nb", "Ge", "Nb", "Nb", "Nb", "Au", "Au", "Au", "Au", "Au", "Au", "Nb", "Nb", "Nb", "Au", "Au", "Au", "Au", "Au", "Au", "Nb", "Nb", "Nb", "Au", "Au", "Au", "Au", "Au", "Au"], "cartesian_positions_angstrom": [[3.356, 4.669, -17.345], [3.354, 7.324, -17.334], [0.664, 4.669, -17.346], [0.665, 7.324, -17.333], [0.658, 1.984, -17.375], [3.361, 1.984, -17.375], [6.022, 0.684, -17.246], [6.024, 3.278, -17.248], [6.023, 6.002, -17.153], [2.009, 0.704, -15.095], [2.01, 3.293, -15.098], [4.626, 4.668, -14.935], [4.627, 7.332, -14.925], [7.42, 4.668, -14.936], [7.417, 7.332, -14.925], [4.645, 1.987, -14.951], [7.401, 1.987, -14.95], [3.388, 0.062, -12.803], [0.63, 0.063, -12.803], [0.634, 3.96, -12.802], [3.384, 3.96, -12.802], [0.156, 6.024, -11.457], [3.86, 6.024, -11.456], [3.917, 2.011, -11.359], [0.099, 2.011, -11.359], [6.022, 6.022, -10.16], [6.022, 2.009, -10.043], [2.008, 2.009, -9.82], [2.008, 6.024, -9.839], [6.021, 4.041, -8.629], [6.021, 8.003, -8.629], [2.008, 4.02, -8.443], [2.008, -0.002, -8.441], [4.055, 4.025, -7.109], [7.987, 8.019, -7.109], [4.055, 8.018, -7.109], [7.987, 4.025, -7.109], [4.03, 6.021, -5.678], [4.034, 2.008, -5.69], [-0.016, 6.021, -5.678], [-0.02, 2.008, -5.69], [6.02, 2.007, -4.257], [6.02, 6.02, -4.257], [2.007, 2.007, -4.257], [2.007, 6.02, -4.257], [6.02, 4.013, -2.838], [6.02, 8.027, -2.838], [2.007, 4.013, -2.838], [2.007, 8.027, -2.838], [0.0, 0.0, -1.419], [0.0, 4.013, -1.419], [4.013, 0.0, -1.419], [4.013, 4.013, -1.419], [0.0, 2.007, 0.0], [0.0, 6.02, 0.0], [4.013, 2.007, 0.0], [4.013, 6.02, 0.0], [2.007, 6.02, 1.419], [2.007, 2.007, 1.419], [6.02, 6.02, 1.419], [6.02, 2.007, 1.419], [2.007, 8.027, 2.838], [2.007, 4.013, 2.838], [6.02, 8.027, 2.838], [6.02, 4.013, 2.838], [4.013, 4.013, 4.257], [4.013, 0.0, 4.257], [8.027, 4.013, 4.257], [8.027, 0.0, 4.257], [4.04, 6.027, 5.682], [4.04, 1.998, 5.682], [7.99, 6.027, 5.682], [7.99, 1.998, 5.683], [2.001, 6.021, 7.025], [2.001, 2.0, 7.028], [6.014, 1.975, 7.189], [6.014, 6.049, 7.189], [1.998, 4.011, 8.405], [1.998, 8.022, 8.42], [6.009, 4.012, 8.59], [6.009, 8.024, 8.727], [0.067, 4.009, 9.922], [3.924, 4.009, 9.925], [3.85, 8.02, 10.034], [0.141, 8.02, 10.03], [0.594, 2.07, 11.368], [0.592, 5.944, 11.374], [3.387, 2.07, 11.371], [3.39, 5.943, 11.377], [7.384, 4.029, 13.57], [4.611, 4.028, 13.569], [7.356, 1.362, 13.535], [7.356, 6.697, 13.534], [4.639, 6.697, 13.539], [4.638, 1.362, 13.54], [1.985, 5.406, 13.646], [1.984, 2.627, 13.64], [1.977, 0.004, 13.838], [5.995, 2.727, 15.866], [5.996, 5.328, 15.87], [5.995, 0.013, 15.826], [3.318, 4.024, 15.968], [0.646, 4.024, 15.969], [0.62, 1.354, 15.981], [0.62, 6.696, 15.978], [3.343, 6.696, 15.979], [3.342, 1.354, 15.982], [1.98, 2.708, 18.325], [1.98, 5.354, 18.317], [1.98, -0.003, 18.334], [7.33, 1.35, 18.314], [7.33, 4.026, 18.294], [7.33, 6.702, 18.31], [4.657, 1.35, 18.316], [4.657, 4.026, 18.295], [4.657, 6.702, 18.311], [5.993, 2.69, 20.666], [5.993, 5.37, 20.64], [5.993, -0.002, 20.69], [3.315, 1.348, 20.651], [3.32, 4.026, 20.643], [3.317, 6.695, 20.657], [0.644, 1.347, 20.65], [0.639, 4.026, 20.643], [0.642, 6.695, 20.656]]}}, {"contact_face": "(10-10)", "contact_strains_percent": [5.1, -0.1], "area_angstrom2": 80.5, "formula": "Au49Ge77Nb18", "electron_barrier_eV": 0.59, "hole_barrier_eV": 0.06, "interface_energy_J_per_m2": 1.0, "rough_electron_barriers_at_the_semiconductors_upper_and_lower_faces_from_the_field_in_its_middle_eV": [0.67, 0.52], "k_mesh": [6, 2, 1], "largest_force_eV_per_angstrom": 0.1, "relaxation_settled": true, "thickest_mixed_layer_angstrom": 0.1, "contact_atoms": 67, "contact_atoms_over_3.6_angstrom_from_the_semiconductors": 45, "structure_from_the_learned_potential": {"lattice_angstrom": [[4.013, 4.013, 0.0], [-12.04, 8.027, 0.0], [-2.924, 3.641, 37.098]], "species": ["Nb", "Nb", "Nb", "Nb", "Nb", "Nb", "Au", "Au", "Au", "Au", "Au", "Au", "Au", "Au", "Au", "Au", "Au", "Au", "Ge", "Ge", "Ge", "Ge", "Ge", "Ge", "Ge", "Ge", "Ge", "Ge", "Ge", "Ge", "Ge", "Ge", "Ge", "Ge", "Ge", "Ge", "Ge", "Ge", "Ge", "Ge", "Ge", "Ge", "Ge", "Ge", "Ge", "Ge", "Ge", "Ge", "Ge", "Ge", "Ge", "Ge", "Ge", "Ge", "Ge", "Ge", "Ge", "Ge", "Ge", "Ge", "Ge", "Ge", "Ge", "Ge", "Ge", "Ge", "Ge", "Ge", "Ge", "Ge", "Ge", "Ge", "Ge", "Ge", "Ge", "Ge", "Ge", "Ge", "Ge", "Ge", "Ge", "Ge", "Ge", "Ge", "Ge", "Ge", "Ge", "Ge", "Ge", "Ge", "Ge", "Ge", "Au", "Ge", "Ge", "Ge", "Au", "Au", "Au", "Au", "Au", "Au", "Au", "Au", "Au", "Au", "Au", "Au", "Nb", "Nb", "Nb", "Nb", "Nb", "Nb", "Au", "Au", "Au", "Au", "Au", "Au", "Au", "Au", "Au", "Au", "Au", "Au", "Nb", "Nb", "Nb", "Nb", "Nb", "Nb", "Au", "Au", "Au", "Au", "Au", "Au", "Au", "Au", "Au", "Au", "Au", "Au"], "cartesian_positions_angstrom": [[-9.024, 7.281, -15.546], [-6.391, 6.539, -15.467], [-11.718, 7.957, -15.447], [-1.031, 5.225, -15.402], [1.661, 4.521, -15.382], [-3.728, 5.937, -15.376], [-0.426, 2.434, -14.149], [-4.536, 8.841, -14.066], [-5.851, 3.995, -14.129], [-9.647, 9.868, -14.092], [-3.202, 3.069, -13.952], [-7.369, 8.321, -13.474], [-10.193, 7.1, -13.117], [-2.45, 5.615, -12.949], [-5.326, 6.419, -12.835], [0.288, 4.631, -12.749], [3.261, 4.126, -12.711], [-7.992, 6.186, -11.598], [-8.088, 9.935, -11.53], [-0.045, 2.321, -11.487], [0.03, 6.518, -11.103], [-4.022, 5.035, -11.069], [-5.991, 10.059, -10.139], [1.974, 2.025, -10.065], [-6.115, 5.971, -10.025], [-1.914, 2.076, -9.877], [-2.032, 5.967, -9.847], [-5.988, 8.044, -8.652], [-10.047, 8.021, -8.63], [2.045, 4.0, -8.568], [-2.119, 8.036, -8.499], [-1.919, 4.009, -8.386], [-8.018, 8.036, -7.206], [-12.008, 8.011, -7.135], [-4.042, 4.019, -7.109], [-4.089, 8.04, -7.079], [0.096, 4.022, -7.041], [0.013, 1.984, -5.678], [-8.033, 6.059, -5.7], [-8.022, 10.013, -5.71], [0.008, 6.043, -5.662], [-4.027, 6.021, -5.675], [-6.02, 10.033, -4.257], [-2.007, 6.02, -4.257], [-6.02, 6.02, -4.257], [2.007, 2.007, -4.257], [-2.007, 2.007, -4.257], [-10.033, 8.027, -2.838], [-2.007, 8.027, -2.838], [-6.02, 8.027, -2.838], [2.007, 4.013, -2.838], [-2.007, 4.013, -2.838], [-4.013, 8.027, -1.419], [0.0, 4.013, -1.419], [-4.013, 4.013, -1.419], [-8.027, 8.027, -1.419], [4.013, 4.013, -1.419], [-8.027, 6.02, 0.0], [0.0, 6.02, 0.0], [-4.013, 6.02, 0.0], [-8.027, 10.033, 0.0], [0.0, 2.007, 0.0], [-2.007, 6.02, 1.419], [2.007, 2.007, 1.419], [-2.007, 2.007, 1.419], [-6.02, 6.02, 1.419], [-6.02, 10.033, 1.419], [-2.007, 8.027, 2.838], [2.007, 4.013, 2.838], [-2.007, 4.013, 2.838], [-6.02, 8.027, 2.838], [-10.033, 8.027, 2.838], [0.0, 4.013, 4.257], [-8.027, 8.027, 4.257], [4.013, 4.013, 4.257], [-4.013, 4.013, 4.257], [-4.013, 8.027, 4.257], [0.028, 6.029, 5.698], [-8.032, 10.033, 5.669], [0.025, 2.022, 5.681], [-4.05, 6.013, 5.707], [-8.055, 6.004, 5.686], [-6.055, 9.95, 7.111], [2.027, 2.072, 7.119], [-1.956, 2.043, 7.128], [-2.006, 6.039, 7.1], [-6.079, 5.97, 7.15], [-10.039, 8.011, 8.408], [-1.976, 4.062, 8.563], [2.071, 4.08, 8.635], [-2.057, 7.979, 8.631], [-6.056, 7.958, 8.643], [-4.122, 7.012, 9.891], [0.048, 4.73, 9.948], [-8.168, 7.728, 9.918], [-11.887, 8.23, 9.956], [-3.976, 4.106, 10.012], [-5.074, 9.407, 11.109], [1.082, 2.484, 11.091], [-8.007, 9.973, 11.128], [-2.34, 8.49, 11.409], [-1.598, 3.376, 11.454], [-3.169, 5.804, 12.348], [-0.351, 6.202, 12.094], [-5.699, 7.007, 12.445], [1.984, 4.718, 12.518], [-11.292, 8.197, 12.54], [-8.475, 7.641, 12.506], [-6.548, 9.574, 13.775], [-9.314, 10.207, 13.791], [-3.901, 8.941, 13.798], [0.066, 2.797, 13.815], [-5.226, 4.28, 13.886], [-2.612, 3.502, 13.954], [-11.288, 8.226, 15.201], [-8.623, 7.519, 15.164], [2.108, 4.931, 15.204], [-0.576, 5.557, 14.896], [-3.263, 6.208, 15.074], [-5.946, 6.878, 15.144], [1.449, 2.556, 16.39], [-7.938, 9.867, 16.376], [-1.204, 3.311, 16.417], [-3.937, 3.836, 16.438], [-6.612, 4.518, 16.414], [-5.274, 9.203, 16.415], [0.747, 5.22, 17.736], [-0.588, 0.518, 17.767], [-1.918, 5.896, 17.708], [-4.6, 6.553, 17.737], [-7.258, 7.222, 17.754], [-9.946, 7.878, 17.753], [1.439, 2.642, 19.071], [-7.945, 9.927, 19.078], [-1.311, 3.082, 19.09], [-3.962, 3.856, 19.119], [-6.607, 4.604, 19.113], [-5.289, 9.197, 19.112], [2.089, 4.874, 20.691], [-11.267, 8.262, 20.335], [-0.597, 5.483, 20.299], [-3.249, 6.23, 20.287], [-5.923, 6.899, 20.452], [-8.593, 7.547, 20.294]]}, "structure_relaxed_in_r2scan": {"lattice_angstrom": [[4.013, 4.013, 0.0], [-12.04, 8.027, 0.0], [-2.858, 3.732, 36.963]], "species": ["Nb", "Nb", "Nb", "Nb", "Nb", "Nb", "Au", "Au", "Au", "Au", "Au", "Au", "Au", "Au", "Au", "Au", "Au", "Au", "Ge", "Ge", "Ge", "Ge", "Ge", "Ge", "Ge", "Ge", "Ge", "Ge", "Ge", "Ge", "Ge", "Ge", "Ge", "Ge", "Ge", "Ge", "Ge", "Ge", "Ge", "Ge", "Ge", "Ge", "Ge", "Ge", "Ge", "Ge", "Ge", "Ge", "Ge", "Ge", "Ge", "Ge", "Ge", "Ge", "Ge", "Ge", "Ge", "Ge", "Ge", "Ge", "Ge", "Ge", "Ge", "Ge", "Ge", "Ge", "Ge", "Ge", "Ge", "Ge", "Ge", "Ge", "Ge", "Ge", "Ge", "Ge", "Ge", "Ge", "Ge", "Ge", "Ge", "Ge", "Ge", "Ge", "Ge", "Ge", "Ge", "Ge", "Ge", "Ge", "Ge", "Ge", "Au", "Ge", "Ge", "Ge", "Au", "Au", "Au", "Au", "Au", "Au", "Au", "Au", "Au", "Au", "Au", "Au", "Nb", "Nb", "Nb", "Nb", "Nb", "Nb", "Au", "Au", "Au", "Au", "Au", "Au", "Au", "Au", "Au", "Au", "Au", "Au", "Nb", "Nb", "Nb", "Nb", "Nb", "Nb", "Au", "Au", "Au", "Au", "Au", "Au", "Au", "Au", "Au", "Au", "Au", "Au"], "cartesian_positions_angstrom": [[-9.046, 7.177, -15.433], [-6.419, 6.465, -15.349], [-11.776, 7.83, -15.337], [-1.054, 5.143, -15.28], [1.626, 4.446, -15.284], [-3.758, 5.882, -15.187], [-0.41, 2.382, -14.035], [-4.497, 8.703, -13.91], [-5.808, 3.939, -14.043], [-9.664, 9.794, -13.98], [-3.149, 3.104, -13.809], [-7.32, 8.415, -13.443], [-10.161, 7.14, -12.99], [-2.386, 5.653, -12.745], [-5.448, 6.35, -12.713], [0.286, 4.607, -12.695], [3.231, 4.065, -12.663], [-8.041, 6.179, -11.549], [-8.102, 9.958, -11.444], [-0.042, 2.241, -11.432], [0.09, 6.542, -11.099], [-4.053, 5.004, -10.998], [-6.015, 10.07, -10.08], [1.962, 1.994, -10.004], [-6.138, 6.033, -10.004], [-1.905, 2.058, -9.834], [-2.004, 5.968, -9.896], [-5.985, 8.064, -8.608], [-10.06, 8.012, -8.571], [2.025, 3.987, -8.538], [-2.108, 8.043, -8.537], [-1.922, 4.019, -8.39], [-8.02, 8.039, -7.173], [-12.027, 8.013, -7.108], [-4.046, 4.022, -7.128], [-4.063, 8.047, -7.073], [0.079, 4.028, -7.026], [0.007, 1.99, -5.668], [-8.027, 6.055, -5.689], [-8.025, 10.02, -5.693], [0.005, 6.052, -5.663], [-4.027, 6.018, -5.683], [-6.02, 10.033, -4.257], [-2.007, 6.02, -4.257], [-6.02, 6.02, -4.257], [2.007, 2.007, -4.257], [-2.007, 2.007, -4.257], [-10.033, 8.027, -2.838], [-2.007, 8.027, -2.838], [-6.02, 8.027, -2.838], [2.007, 4.013, -2.838], [-2.007, 4.013, -2.838], [-4.013, 8.027, -1.419], [0.0, 4.013, -1.419], [-4.013, 4.013, -1.419], [-8.027, 8.027, -1.419], [4.013, 4.013, -1.419], [-8.027, 6.02, 0.0], [0.0, 6.02, 0.0], [-4.013, 6.02, 0.0], [-8.027, 10.033, 0.0], [0.0, 2.007, 0.0], [-2.007, 6.02, 1.419], [2.007, 2.007, 1.419], [-2.007, 2.007, 1.419], [-6.02, 6.02, 1.419], [-6.02, 10.033, 1.419], [-2.007, 8.027, 2.838], [2.007, 4.013, 2.838], [-2.007, 4.013, 2.838], [-6.02, 8.027, 2.838], [-10.033, 8.027, 2.838], [0.0, 4.013, 4.257], [-8.027, 8.027, 4.257], [4.013, 4.013, 4.257], [-4.013, 4.013, 4.257], [-4.013, 8.027, 4.257], [0.004, 6.026, 5.695], [-8.034, 10.037, 5.672], [0.025, 2.024, 5.675], [-4.035, 6.012, 5.688], [-8.056, 6.008, 5.664], [-6.042, 9.977, 7.099], [2.023, 2.075, 7.121], [-1.97, 2.057, 7.094], [-2.023, 6.06, 7.124], [-6.073, 5.946, 7.099], [-10.021, 8.03, 8.425], [-2.001, 4.049, 8.547], [2.08, 4.108, 8.598], [-2.045, 8.017, 8.636], [-6.054, 7.942, 8.535], [-4.163, 7.035, 9.857], [0.037, 4.651, 9.917], [-8.11, 7.748, 9.904], [-11.903, 8.212, 9.958], [-3.976, 4.096, 10.045], [-5.109, 9.34, 11.18], [1.099, 2.527, 11.143], [-7.985, 9.968, 11.114], [-2.351, 8.436, 11.378], [-1.643, 3.348, 11.442], [-3.197, 5.821, 12.315], [-0.379, 6.038, 12.112], [-5.733, 6.913, 12.421], [2.06, 4.763, 12.516], [-11.253, 8.185, 12.506], [-8.457, 7.632, 12.475], [-6.534, 9.537, 13.779], [-9.286, 10.209, 13.778], [-3.926, 8.891, 13.783], [0.12, 2.814, 13.789], [-5.209, 4.256, 13.855], [-2.616, 3.479, 13.953], [-11.275, 8.201, 15.157], [-8.597, 7.516, 15.14], [2.107, 4.886, 15.204], [-0.566, 5.539, 14.911], [-3.234, 6.194, 15.058], [-5.91, 6.882, 15.119], [1.453, 2.514, 16.372], [-7.931, 9.866, 16.374], [-1.201, 3.259, 16.388], [-3.931, 3.842, 16.411], [-6.609, 4.522, 16.379], [-5.266, 9.212, 16.408], [0.7, 5.208, 17.719], [-0.502, 0.527, 17.764], [-1.847, 5.868, 17.676], [-4.649, 6.542, 17.721], [-7.19, 7.205, 17.729], [-9.996, 7.882, 17.732], [1.47, 2.587, 19.05], [-7.904, 9.912, 19.072], [-1.269, 3.133, 19.074], [-3.934, 3.86, 19.08], [-6.594, 4.574, 19.078], [-5.271, 9.158, 19.111], [2.108, 4.872, 20.57], [-11.259, 8.245, 20.349], [-0.575, 5.517, 20.298], [-3.242, 6.223, 20.261], [-5.92, 6.859, 20.439], [-8.59, 7.523, 20.242]]}}, {"contact_face": "(10-10)", "contact_strains_percent": [3.5, 1.5], "area_angstrom2": 80.5, "formula": "Au45Ge90Nb18", "electron_barrier_eV": 0.57, "hole_barrier_eV": 0.08, "interface_energy_J_per_m2": 1.09, "k_mesh": [6, 2, 1], "largest_force_eV_per_angstrom": 0.086, "relaxation_settled": true, "thickest_mixed_layer_angstrom": 2.3, "contact_atoms": 63, "contact_atoms_over_3.6_angstrom_from_the_semiconductors": 35, "structure_from_the_learned_potential": {"lattice_angstrom": [[4.013, 4.013, 0.0], [-12.04, 8.027, 0.0], [-3.213, 5.074, 40.016]], "species": ["Nb", "Nb", "Nb", "Nb", "Nb", "Nb", "Au", "Au", "Au", "Au", "Au", "Au", "Au", "Au", "Au", "Au", "Au", "Ge", "Ge", "Ge", "Ge", "Ge", "Ge", "Ge", "Ge", "Ge", "Ge", "Ge", "Ge", "Ge", "Ge", "Ge", "Ge", "Ge", "Ge", "Ge", "Ge", "Ge", "Ge", "Ge", "Ge", "Ge", "Ge", "Ge", "Ge", "Ge", "Ge", "Ge", "Ge", "Ge", "Ge", "Ge", "Ge", "Ge", "Ge", "Ge", "Ge", "Ge", "Ge", "Ge", "Ge", "Ge", "Ge", "Ge", "Ge", "Ge", "Ge", "Ge", "Ge", "Ge", "Ge", "Ge", "Ge", "Ge", "Ge", "Ge", "Ge", "Ge", "Ge", "Ge", "Ge", "Ge", "Ge", "Ge", "Ge", "Ge", "Ge", "Ge", "Ge", "Ge", "Ge", "Ge", "Ge", "Ge", "Ge", "Ge", "Ge", "Ge", "Ge", "Ge", "Ge", "Ge", "Ge", "Au", "Au", "Ge", "Au", "Au", "Ge", "Au", "Ge", "Au", "Au", "Au", "Au", "Ge", "Au", "Nb", "Nb", "Nb", "Nb", "Nb", "Nb", "Au", "Au", "Au", "Au", "Au", "Au", "Au", "Au", "Au", "Au", "Au", "Au", "Nb", "Nb", "Nb", "Nb", "Nb", "Nb", "Au", "Au", "Au", "Au", "Au", "Au", "Au", "Au", "Au", "Au", "Au", "Au"], "cartesian_positions_angstrom": [[-6.968, 4.727, -15.687], [-1.545, 3.428, -15.668], [0.335, 5.36, -15.656], [-10.316, 8.143, -15.68], [-4.865, 6.862, -15.661], [-8.314, 10.258, -15.644], [-2.196, 6.06, -14.213], [2.652, 4.912, -14.206], [1.216, 2.431, -14.161], [-5.935, 9.726, -14.129], [-6.948, 6.776, -13.763], [-4.959, 4.877, -13.606], [-3.164, 2.944, -13.441], [-8.668, 8.746, -13.353], [-3.918, 8.016, -13.035], [-0.525, 4.148, -12.951], [-11.312, 7.918, -12.788], [-8.044, 6.009, -11.481], [0.04, 2.061, -11.515], [-4.018, 6.046, -11.477], [-0.048, 5.977, -11.304], [-7.994, 10.055, -11.329], [-1.969, 1.984, -10.009], [-6.03, 6.025, -10.027], [-2.071, 6.024, -9.956], [-5.973, 10.037, -9.958], [1.993, 2.06, -9.974], [-2.003, 3.994, -8.559], [-6.039, 4.038, -8.552], [-6.003, 8.012, -8.549], [2.022, 4.036, -8.518], [-10.023, 8.056, -8.556], [-4.018, 4.006, -7.129], [-0.001, 4.024, -7.112], [-4.013, 8.028, -7.102], [-8.017, 8.038, -7.122], [4.034, 4.018, -7.105], [0.003, 2.014, -5.684], [-8.028, 6.03, -5.687], [-8.023, 10.035, -5.682], [-0.004, 6.026, -5.682], [-4.01, 6.012, -5.688], [-6.02, 10.033, -4.257], [-2.007, 6.02, -4.257], [-6.02, 6.02, -4.257], [2.007, 2.007, -4.257], [-2.007, 2.007, -4.257], [-10.033, 8.027, -2.838], [-2.007, 8.027, -2.838], [-6.02, 8.027, -2.838], [2.007, 4.013, -2.838], [-2.007, 4.013, -2.838], [-4.013, 8.027, -1.419], [0.0, 4.013, -1.419], [-4.013, 4.013, -1.419], [-8.027, 8.027, -1.419], [4.013, 4.013, -1.419], [-8.027, 6.02, 0.0], [0.0, 6.02, 0.0], [-4.013, 6.02, 0.0], [-8.027, 10.033, 0.0], [0.0, 2.007, 0.0], [-2.007, 6.02, 1.419], [2.007, 2.007, 1.419], [-2.007, 2.007, 1.419], [-6.02, 6.02, 1.419], [-6.02, 10.033, 1.419], [-2.007, 8.027, 2.838], [2.007, 4.013, 2.838], [-2.007, 4.013, 2.838], [-6.02, 8.027, 2.838], [-10.033, 8.027, 2.838], [0.0, 4.013, 4.257], [-8.027, 8.027, 4.257], [4.013, 4.013, 4.257], [-4.013, 4.013, 4.257], [-4.013, 8.027, 4.257], [0.014, 6.017, 5.686], [-8.05, 10.04, 5.688], [0.01, 2.007, 5.692], [-4.012, 6.014, 5.685], [-8.045, 6.02, 5.672], [-6.042, 6.005, 7.084], [-6.04, 10.058, 7.095], [-1.993, 5.986, 7.106], [-1.991, 1.997, 7.119], [2.0, 2.022, 7.151], [-6.059, 8.033, 8.478], [-2.01, 8.002, 8.499], [-1.962, 3.984, 8.564], [-10.053, 8.028, 8.571], [2.016, 4.037, 8.596], [-4.053, 7.975, 9.865], [-4.012, 4.01, 9.917], [-8.022, 8.06, 9.966], [0.023, 4.022, 10.065], [-12.04, 8.03, 10.05], [-8.066, 5.966, 11.265], [-4.129, 6.003, 11.319], [-0.166, 6.078, 11.435], [-8.142, 10.024, 11.474], [0.184, 2.0, 11.529], [-2.016, 2.285, 12.695], [-6.096, 5.611, 12.729], [-2.224, 6.151, 12.848], [-6.039, 10.019, 12.738], [-9.943, 9.995, 13.167], [-5.741, 7.906, 14.25], [-7.87, 5.696, 14.47], [-0.019, 5.67, 14.467], [-2.172, 3.954, 14.479], [-0.211, 1.257, 14.447], [-9.887, 7.446, 14.875], [-4.095, 5.816, 15.109], [-7.909, 9.458, 15.028], [1.709, 3.926, 14.987], [-2.011, 7.781, 15.213], [-10.202, 9.804, 16.567], [-6.696, 6.492, 16.686], [-1.589, 5.278, 16.712], [-3.552, 3.327, 16.728], [-4.684, 8.483, 16.741], [-8.159, 11.766, 16.702], [-7.463, 9.163, 17.769], [1.184, 4.506, 17.65], [-2.118, 7.884, 17.968], [-9.495, 7.191, 17.697], [-0.834, 2.512, 17.528], [-4.126, 5.874, 17.924], [-5.798, 7.572, 19.231], [-9.207, 10.847, 19.164], [-0.403, 6.131, 19.198], [-7.84, 5.614, 19.186], [-11.231, 8.88, 19.093], [-2.399, 4.115, 19.186], [-3.125, 6.852, 20.526], [-6.511, 10.215, 20.47], [-1.793, 1.476, 20.477], [-5.14, 4.844, 20.531], [-8.512, 8.212, 20.482], [0.219, 3.496, 20.48], [-5.91, 7.57, 21.89], [-9.139, 10.881, 21.867], [-0.382, 6.14, 21.872], [-7.836, 5.488, 21.821], [-11.162, 8.885, 21.763], [-2.435, 4.166, 21.834], [-4.138, 5.867, 23.114], [-7.511, 9.204, 23.427], [1.24, 4.515, 23.398], [-2.119, 7.849, 23.137], [-9.514, 7.181, 23.09], [-0.763, 2.503, 23.181]]}, "structure_relaxed_in_r2scan": {"lattice_angstrom": [[4.013, 4.013, 0.0], [-12.04, 8.027, 0.0], [-3.152, 5.023, 39.935]], "species": ["Nb", "Nb", "Nb", "Nb", "Nb", "Nb", "Au", "Au", "Au", "Au", "Au", "Au", "Au", "Au", "Au", "Au", "Au", "Ge", "Ge", "Ge", "Ge", "Ge", "Ge", "Ge", "Ge", "Ge", "Ge", "Ge", "Ge", "Ge", "Ge", "Ge", "Ge", "Ge", "Ge", "Ge", "Ge", "Ge", "Ge", "Ge", "Ge", "Ge", "Ge", "Ge", "Ge", "Ge", "Ge", "Ge", "Ge", "Ge", "Ge", "Ge", "Ge", "Ge", "Ge", "Ge", "Ge", "Ge", "Ge", "Ge", "Ge", "Ge", "Ge", "Ge", "Ge", "Ge", "Ge", "Ge", "Ge", "Ge", "Ge", "Ge", "Ge", "Ge", "Ge", "Ge", "Ge", "Ge", "Ge", "Ge", "Ge", "Ge", "Ge", "Ge", "Ge", "Ge", "Ge", "Ge", "Ge", "Ge", "Ge", "Ge", "Ge", "Ge", "Ge", "Ge", "Ge", "Ge", "Ge", "Ge", "Ge", "Ge", "Ge", "Au", "Au", "Ge", "Au", "Au", "Ge", "Au", "Ge", "Au", "Au", "Au", "Au", "Ge", "Au", "Nb", "Nb", "Nb", "Nb", "Nb", "Nb", "Au", "Au", "Au", "Au", "Au", "Au", "Au", "Au", "Au", "Au", "Au", "Au", "Nb", "Nb", "Nb", "Nb", "Nb", "Nb", "Au", "Au", "Au", "Au", "Au", "Au", "Au", "Au", "Au", "Au", "Au", "Au"], "cartesian_positions_angstrom": [[-6.98, 4.752, -15.64], [-1.587, 3.476, -15.611], [0.31, 5.352, -15.6], [-10.352, 8.208, -15.592], [-4.908, 6.879, -15.628], [-8.315, 10.325, -15.565], [-2.186, 6.13, -14.197], [2.713, 4.945, -14.195], [1.19, 2.527, -14.127], [-5.914, 9.805, -14.044], [-7.023, 6.753, -13.708], [-4.855, 4.893, -13.612], [-3.15, 2.843, -13.312], [-8.655, 8.82, -13.263], [-3.958, 7.977, -13.023], [-0.638, 4.175, -12.932], [-11.27, 7.957, -12.763], [-8.056, 5.863, -11.412], [0.02, 2.081, -11.506], [-4.029, 6.096, -11.403], [-0.087, 5.85, -11.198], [-7.971, 10.166, -11.258], [-1.968, 1.977, -9.975], [-6.043, 6.008, -9.982], [-2.096, 6.025, -9.877], [-5.969, 10.02, -9.897], [1.976, 2.06, -9.964], [-2.014, 3.98, -8.521], [-6.044, 4.034, -8.496], [-6.013, 7.999, -8.51], [2.022, 4.023, -8.488], [-10.021, 8.059, -8.54], [-4.018, 3.994, -7.096], [-0.006, 4.018, -7.096], [-4.023, 8.023, -7.073], [-8.028, 8.038, -7.099], [4.039, 4.012, -7.092], [0.002, 2.008, -5.679], [-8.033, 6.027, -5.676], [-8.022, 10.036, -5.673], [-0.004, 6.014, -5.67], [-4.01, 6.008, -5.675], [-6.02, 10.033, -4.257], [-2.007, 6.02, -4.257], [-6.02, 6.02, -4.257], [2.007, 2.007, -4.257], [-2.007, 2.007, -4.257], [-10.033, 8.027, -2.838], [-2.007, 8.027, -2.838], [-6.02, 8.027, -2.838], [2.007, 4.013, -2.838], [-2.007, 4.013, -2.838], [-4.013, 8.027, -1.419], [0.0, 4.013, -1.419], [-4.013, 4.013, -1.419], [-8.027, 8.027, -1.419], [4.013, 4.013, -1.419], [-8.027, 6.02, 0.0], [0.0, 6.02, 0.0], [-4.013, 6.02, 0.0], [-8.027, 10.033, 0.0], [0.0, 2.007, 0.0], [-2.007, 6.02, 1.419], [2.007, 2.007, 1.419], [-2.007, 2.007, 1.419], [-6.02, 6.02, 1.419], [-6.02, 10.033, 1.419], [-2.007, 8.027, 2.838], [2.007, 4.013, 2.838], [-2.007, 4.013, 2.838], [-6.02, 8.027, 2.838], [-10.033, 8.027, 2.838], [0.0, 4.013, 4.257], [-8.027, 8.027, 4.257], [4.013, 4.013, 4.257], [-4.013, 4.013, 4.257], [-4.013, 8.027, 4.257], [0.005, 6.016, 5.678], [-8.052, 10.042, 5.672], [0.009, 2.005, 5.684], [-4.014, 6.014, 5.678], [-8.044, 6.021, 5.666], [-6.04, 6.009, 7.075], [-6.048, 10.066, 7.073], [-2.0, 5.989, 7.095], [-1.996, 2.003, 7.099], [2.003, 2.026, 7.133], [-6.067, 8.048, 8.443], [-2.019, 8.004, 8.481], [-1.975, 3.985, 8.542], [-10.051, 8.031, 8.544], [2.017, 4.04, 8.563], [-4.07, 7.986, 9.828], [-4.02, 4.025, 9.896], [-8.018, 8.063, 9.94], [0.02, 4.041, 10.021], [-12.038, 8.05, 10.012], [-8.083, 5.974, 11.23], [-4.159, 6.026, 11.257], [-0.166, 6.076, 11.4], [-8.146, 10.032, 11.409], [0.198, 2.025, 11.472], [-2.015, 2.408, 12.638], [-6.112, 5.515, 12.681], [-2.27, 6.301, 12.759], [-6.058, 10.045, 12.706], [-9.936, 10.012, 13.101], [-5.71, 7.877, 14.076], [-7.928, 5.737, 14.386], [-0.055, 5.698, 14.27], [-2.232, 4.086, 14.35], [-0.251, 1.245, 14.257], [-9.88, 7.536, 14.782], [-4.091, 5.838, 15.074], [-7.866, 9.515, 14.902], [1.628, 4.038, 15.0], [-1.998, 7.798, 15.154], [-10.188, 9.815, 16.495], [-6.677, 6.398, 16.585], [-1.481, 5.245, 16.614], [-3.45, 3.284, 16.604], [-4.642, 8.412, 16.625], [-8.143, 11.809, 16.562], [-7.443, 9.123, 17.652], [1.23, 4.517, 17.642], [-2.068, 7.828, 17.899], [-9.461, 7.133, 17.597], [-0.78, 2.511, 17.554], [-4.088, 5.83, 17.876], [-5.797, 7.527, 19.154], [-9.152, 10.822, 19.085], [-0.366, 6.119, 19.181], [-7.817, 5.543, 19.112], [-11.169, 8.834, 19.032], [-2.372, 4.108, 19.147], [-3.097, 6.835, 20.474], [-6.483, 10.199, 20.386], [-1.743, 1.453, 20.448], [-5.098, 4.832, 20.477], [-8.486, 8.196, 20.397], [0.276, 3.473, 20.452], [-5.889, 7.554, 21.821], [-9.113, 10.85, 21.798], [-0.33, 6.13, 21.855], [-7.816, 5.473, 21.749], [-11.138, 8.86, 21.712], [-2.379, 4.163, 21.794], [-4.12, 5.856, 23.042], [-7.477, 9.183, 23.364], [1.277, 4.478, 23.37], [-2.085, 7.836, 23.08], [-9.476, 7.16, 23.041], [-0.742, 2.482, 23.178]]}}, {"contact_face": "(0001)", "contact_strains_percent": [3.3, -0.6], "area_angstrom2": 96.6, "formula": "Au60Ge101Nb25", "electron_barrier_eV": 0.7, "hole_barrier_eV": -0.05, "interface_energy_J_per_m2": 0.99, "k_mesh": [4, 2, 1], "largest_force_eV_per_angstrom": 0.073, "relaxation_settled": true, "thickest_mixed_layer_angstrom": 2.2, "contact_atoms": 85, "contact_atoms_over_3.6_angstrom_from_the_semiconductors": 51, "structure_from_the_learned_potential": {"lattice_angstrom": [[-8.027, 0.0, 0.0], [-4.013, -12.04, 0.0], [0.002, 4.034, 39.722]], "species": ["Au", "Au", "Au", "Au", "Au", "Au", "Au", "Au", "Au", "Au", "Nb", "Nb", "Nb", "Nb", "Nb", "Ge", "Au", "Au", "Au", "Au", "Au", "Au", "Au", "Au", "Ge", "Ge", "Au", "Ge", "Ge", "Ge", "Ge", "Ge", "Ge", "Ge", "Ge", "Ge", "Ge", "Ge", "Ge", "Ge", "Ge", "Ge", "Ge", "Ge", "Ge", "Ge", "Ge", "Ge", "Ge", "Ge", "Ge", "Ge", "Ge", "Ge", "Ge", "Ge", "Ge", "Ge", "Ge", "Ge", "Ge", "Ge", "Ge", "Ge", "Ge", "Ge", "Ge", "Ge", "Ge", "Ge", "Ge", "Ge", "Ge", "Ge", "Ge", "Ge", "Ge", "Ge", "Ge", "Ge", "Ge", "Ge", "Ge", "Ge", "Ge", "Ge", "Ge", "Ge", "Ge", "Ge", "Ge", "Ge", "Ge", "Ge", "Ge", "Ge", "Ge", "Ge", "Ge", "Ge", "Ge", "Ge", "Ge", "Ge", "Ge", "Ge", "Ge", "Ge", "Ge", "Ge", "Ge", "Ge", "Ge", "Ge", "Ge", "Ge", "Ge", "Ge", "Ge", "Ge", "Au", "Ge", "Au", "Ge", "Ge", "Ge", "Au", "Au", "Au", "Au", "Au", "Au", "Au", "Au", "Au", "Ge", "Nb", "Nb", "Nb", "Nb", "Nb", "Au", "Au", "Au", "Au", "Au", "Au", "Au", "Au", "Au", "Au", "Nb", "Nb", "Nb", "Nb", "Nb", "Au", "Au", "Au", "Au", "Au", "Au", "Au", "Au", "Au", "Au", "Nb", "Nb", "Nb", "Nb", "Nb", "Au", "Au", "Au", "Au", "Au", "Au", "Au", "Au", "Au", "Au", "Nb", "Nb", "Nb", "Nb", "Nb"], "cartesian_positions_angstrom": [[-2.648, -7.258, -16.99], [-9.381, -4.809, -16.959], [-5.35, -2.479, -16.869], [-9.332, -9.642, -16.856], [-5.344, -7.23, -16.887], [-5.31, -12.056, -16.787], [-10.665, -12.052, -16.833], [-6.694, -4.861, -16.858], [-2.671, -2.414, -16.798], [-6.647, -9.632, -16.776], [-8.064, -7.123, -15.853], [-3.987, -5.014, -15.818], [-7.982, -12.019, -15.724], [-3.95, -9.527, -15.632], [-8.053, -2.493, -15.601], [-5.983, -1.212, -14.499], [-6.017, -8.03, -14.285], [-5.981, -3.932, -14.286], [-1.847, -4.38, -14.234], [-10.294, -7.296, -14.235], [-5.991, -10.819, -14.158], [-9.732, -10.146, -14.136], [-2.131, -1.542, -14.089], [-7.734, -0.001, -13.053], [-8.105, -7.832, -12.922], [-3.96, -4.182, -12.854], [-4.252, -0.044, -12.813], [-4.094, -8.107, -12.72], [-7.925, -3.909, -12.734], [-8.099, -9.959, -11.513], [-3.902, -2.086, -11.462], [-4.01, -10.163, -11.411], [-7.957, -1.878, -11.384], [-8.023, -5.941, -11.345], [-4.024, -6.085, -11.313], [-6.07, -10.031, -10.046], [-5.924, -2.001, -9.993], [-1.953, -1.99, -9.974], [-10.031, -10.02, -9.975], [-2.001, -6.008, -9.924], [-6.032, -6.017, -9.909], [-6.042, -12.015, -8.568], [-5.979, 0.008, -8.56], [-6.029, -8.057, -8.544], [-1.987, -3.986, -8.522], [-10.037, -8.029, -8.522], [-6.01, -3.988, -8.522], [-4.007, -12.031, -7.155], [-4.023, -8.031, -7.107], [-8.027, -8.034, -7.102], [-8.018, -12.034, -7.103], [-4.003, -4.002, -7.1], [-8.014, -4.001, -7.092], [-8.024, -6.02, -5.682], [-8.027, -1.983, -5.689], [-4.014, -6.018, -5.684], [-4.011, -1.998, -5.677], [-8.026, -10.034, -5.675], [-4.011, -10.042, -5.69], [-6.02, -10.033, -4.257], [-6.02, -6.02, -4.257], [-10.033, -10.033, -4.257], [-2.007, -6.02, -4.257], [-2.007, -2.007, -4.257], [-6.02, -2.007, -4.257], [-6.02, -8.027, -2.838], [-6.02, -4.013, -2.838], [-10.033, -8.027, -2.838], [-2.007, -4.013, -2.838], [-2.007, 0.0, -2.838], [-6.02, 0.0, -2.838], [-4.013, -12.04, -1.419], [-4.013, -8.027, -1.419], [-8.027, -12.04, -1.419], [-8.027, -8.027, -1.419], [-8.027, -4.013, -1.419], [-4.013, -4.013, -1.419], [-4.013, -10.033, 0.0], [-4.013, -6.02, 0.0], [-8.027, -10.033, 0.0], [-8.027, -6.02, 0.0], [-8.027, -2.007, 0.0], [-4.013, -2.007, 0.0], [-6.02, -2.007, 1.419], [-10.033, -10.033, 1.419], [-2.007, -2.007, 1.419], [-6.02, -10.033, 1.419], [-6.02, -6.02, 1.419], [-2.007, -6.02, 1.419], [-6.02, 0.0, 2.838], [-10.033, -8.027, 2.838], [-2.007, 0.0, 2.838], [-6.02, -8.027, 2.838], [-6.02, -4.013, 2.838], [-2.007, -4.013, 2.838], [-4.013, -4.013, 4.257], [-8.027, -12.04, 4.257], [-8.027, -4.013, 4.257], [-4.013, -12.04, 4.257], [-4.013, -8.027, 4.257], [-8.027, -8.027, 4.257], [-4.015, -2.013, 5.695], [-8.078, -10.033, 5.621], [-8.052, -1.998, 5.668], [-4.036, -10.032, 5.719], [-3.973, -6.019, 5.734], [-8.016, -6.03, 5.696], [-6.056, -1.995, 7.079], [-6.136, -10.064, 7.056], [-2.002, -2.001, 7.135], [-6.018, -6.07, 7.139], [-10.002, -10.036, 7.119], [-9.97, -6.019, 7.208], [-6.138, -4.003, 8.481], [-5.98, -8.127, 8.558], [-2.203, 0.006, 8.532], [-6.038, -0.022, 8.548], [-1.872, -3.955, 8.628], [-9.81, -8.068, 8.637], [-4.15, -11.356, 9.734], [-3.902, -8.824, 9.817], [-4.065, -4.146, 9.764], [-4.125, -0.129, 10.14], [-7.925, -3.748, 10.277], [-7.8, -7.861, 10.309], [-3.776, -6.42, 10.679], [-7.195, -1.406, 11.191], [-6.826, -5.673, 11.687], [-1.697, -0.419, 11.613], [-7.058, -10.015, 11.73], [-9.883, -8.971, 11.714], [-2.421, -3.179, 11.764], [-9.583, -5.999, 11.831], [-5.207, -3.26, 11.88], [-5.223, -7.968, 12.092], [-9.777, -11.477, 12.069], [-4.069, -10.446, 13.082], [-7.961, -3.346, 13.157], [-4.005, -5.548, 13.285], [-3.905, -0.948, 13.222], [-7.864, -7.912, 13.409], [-10.641, -8.044, 14.345], [-6.651, -0.864, 14.316], [-1.295, -0.806, 14.391], [-6.635, -10.438, 14.48], [-6.609, -5.594, 14.505], [-9.341, -10.471, 14.487], [-2.565, -3.237, 14.52], [-9.324, -5.644, 14.561], [-5.293, -3.2, 14.587], [-5.3, -8.026, 14.757], [-3.953, -0.796, 15.89], [-3.975, -10.462, 15.814], [-7.995, -8.042, 16.022], [-3.964, -5.61, 15.958], [-7.969, -3.192, 15.869], [-6.628, -10.449, 17.278], [-10.677, -8.035, 17.237], [-6.638, -5.605, 17.314], [-2.606, -3.207, 17.259], [-6.622, -0.795, 17.182], [-9.354, -10.427, 17.273], [-5.349, -8.028, 17.438], [-9.352, -5.631, 17.323], [-5.32, -3.206, 17.314], [-1.298, -0.799, 17.209], [-3.983, -0.783, 18.604], [-3.979, -10.437, 18.65], [-8.019, -8.031, 18.735], [-3.989, -5.622, 18.714], [-7.99, -3.196, 18.618], [-6.654, -10.43, 20.066], [-10.679, -8.028, 20.056], [-6.646, -5.623, 20.098], [-2.634, -3.209, 19.976], [-6.648, -0.794, 19.999], [-9.374, -10.426, 20.052], [-5.351, -8.032, 20.141], [-9.362, -5.627, 20.069], [-5.343, -3.214, 20.042], [-1.328, -0.784, 19.977], [-3.994, -0.779, 21.304], [-4.008, -10.418, 21.407], [-8.012, -8.029, 21.39], [-3.987, -5.641, 21.456], [-8.014, -3.199, 21.287]]}, "structure_relaxed_in_r2scan": {"lattice_angstrom": [[-8.027, 0.0, 0.0], [-4.013, -12.04, 0.0], [0.048, 4.011, 39.708]], "species": ["Au", "Au", "Au", "Au", "Au", "Au", "Au", "Au", "Au", "Au", "Nb", "Nb", "Nb", "Nb", "Nb", "Ge", "Au", "Au", "Au", "Au", "Au", "Au", "Au", "Au", "Ge", "Ge", "Au", "Ge", "Ge", "Ge", "Ge", "Ge", "Ge", "Ge", "Ge", "Ge", "Ge", "Ge", "Ge", "Ge", "Ge", "Ge", "Ge", "Ge", "Ge", "Ge", "Ge", "Ge", "Ge", "Ge", "Ge", "Ge", "Ge", "Ge", "Ge", "Ge", "Ge", "Ge", "Ge", "Ge", "Ge", "Ge", "Ge", "Ge", "Ge", "Ge", "Ge", "Ge", "Ge", "Ge", "Ge", "Ge", "Ge", "Ge", "Ge", "Ge", "Ge", "Ge", "Ge", "Ge", "Ge", "Ge", "Ge", "Ge", "Ge", "Ge", "Ge", "Ge", "Ge", "Ge", "Ge", "Ge", "Ge", "Ge", "Ge", "Ge", "Ge", "Ge", "Ge", "Ge", "Ge", "Ge", "Ge", "Ge", "Ge", "Ge", "Ge", "Ge", "Ge", "Ge", "Ge", "Ge", "Ge", "Ge", "Ge", "Ge", "Ge", "Ge", "Ge", "Ge", "Au", "Ge", "Au", "Ge", "Ge", "Ge", "Au", "Au", "Au", "Au", "Au", "Au", "Au", "Au", "Au", "Ge", "Nb", "Nb", "Nb", "Nb", "Nb", "Au", "Au", "Au", "Au", "Au", "Au", "Au", "Au", "Au", "Au", "Nb", "Nb", "Nb", "Nb", "Nb", "Au", "Au", "Au", "Au", "Au", "Au", "Au", "Au", "Au", "Au", "Nb", "Nb", "Nb", "Nb", "Nb", "Au", "Au", "Au", "Au", "Au", "Au", "Au", "Au", "Au", "Au", "Nb", "Nb", "Nb", "Nb", "Nb"], "cartesian_positions_angstrom": [[-2.674, -7.239, -16.96], [-9.398, -4.816, -16.972], [-5.378, -2.444, -16.858], [-9.372, -9.638, -16.865], [-5.376, -7.212, -16.925], [-5.361, -12.046, -16.81], [-10.703, -12.053, -16.853], [-6.702, -4.839, -16.909], [-2.704, -2.412, -16.854], [-6.689, -9.624, -16.823], [-8.067, -7.149, -15.906], [-3.996, -4.946, -15.87], [-8.027, -12.023, -15.72], [-3.991, -9.515, -15.761], [-8.089, -2.512, -15.72], [-6.098, -1.155, -14.443], [-5.959, -7.95, -14.301], [-6.013, -3.882, -14.316], [-1.822, -4.426, -14.24], [-10.265, -7.392, -14.203], [-5.998, -10.763, -14.199], [-9.88, -10.256, -14.157], [-2.152, -1.583, -14.14], [-7.864, -0.01, -12.984], [-8.08, -7.797, -12.906], [-3.964, -4.22, -12.873], [-4.232, -0.051, -12.839], [-4.087, -8.169, -12.672], [-7.942, -3.872, -12.705], [-8.072, -9.944, -11.551], [-3.892, -2.135, -11.487], [-4.022, -10.171, -11.329], [-7.955, -1.892, -11.317], [-8.025, -5.922, -11.326], [-4.019, -6.098, -11.311], [-6.096, -10.05, -10.014], [-5.896, -1.992, -9.984], [-1.974, -2.006, -9.961], [-9.996, -10.045, -9.976], [-2.005, -6.012, -9.914], [-6.026, -6.02, -9.899], [-6.061, -12.037, -8.549], [-5.948, -0.0, -8.541], [-6.034, -8.063, -8.537], [-1.991, -4.001, -8.508], [-10.027, -8.04, -8.529], [-6.004, -3.988, -8.521], [-4.004, -12.034, -7.164], [-4.018, -8.038, -7.116], [-8.028, -8.038, -7.099], [-8.012, -12.038, -7.071], [-4.003, -4.006, -7.095], [-8.014, -4.004, -7.094], [-8.022, -6.023, -5.683], [-8.026, -1.986, -5.695], [-4.014, -6.026, -5.687], [-4.011, -2.007, -5.668], [-8.024, -10.031, -5.665], [-4.01, -10.047, -5.696], [-6.02, -10.033, -4.257], [-6.02, -6.02, -4.257], [-10.033, -10.033, -4.257], [-2.007, -6.02, -4.257], [-2.007, -2.007, -4.257], [-6.02, -2.007, -4.257], [-6.02, -8.027, -2.838], [-6.02, -4.013, -2.838], [-10.033, -8.027, -2.838], [-2.007, -4.013, -2.838], [-2.007, 0.0, -2.838], [-6.02, 0.0, -2.838], [-4.013, -12.04, -1.419], [-4.013, -8.027, -1.419], [-8.027, -12.04, -1.419], [-8.027, -8.027, -1.419], [-8.027, -4.013, -1.419], [-4.013, -4.013, -1.419], [-4.013, -10.033, 0.0], [-4.013, -6.02, 0.0], [-8.027, -10.033, 0.0], [-8.027, -6.02, 0.0], [-8.027, -2.007, 0.0], [-4.013, -2.007, 0.0], [-6.02, -2.007, 1.419], [-10.033, -10.033, 1.419], [-2.007, -2.007, 1.419], [-6.02, -10.033, 1.419], [-6.02, -6.02, 1.419], [-2.007, -6.02, 1.419], [-6.02, 0.0, 2.838], [-10.033, -8.027, 2.838], [-2.007, 0.0, 2.838], [-6.02, -8.027, 2.838], [-6.02, -4.013, 2.838], [-2.007, -4.013, 2.838], [-4.013, -4.013, 4.257], [-8.027, -12.04, 4.257], [-8.027, -4.013, 4.257], [-4.013, -12.04, 4.257], [-4.013, -8.027, 4.257], [-8.027, -8.027, 4.257], [-4.02, -2.007, 5.684], [-8.082, -10.032, 5.634], [-8.043, -1.99, 5.663], [-4.031, -10.03, 5.721], [-3.974, -6.014, 5.73], [-8.012, -6.03, 5.679], [-6.049, -1.952, 7.082], [-6.123, -10.035, 7.067], [-2.005, -1.984, 7.113], [-6.022, -6.051, 7.121], [-10.011, -9.995, 7.146], [-9.957, -6.016, 7.191], [-6.129, -3.977, 8.45], [-5.992, -8.075, 8.555], [-2.183, 0.01, 8.524], [-6.004, 0.014, 8.564], [-1.865, -3.943, 8.586], [-9.81, -8.01, 8.676], [-4.139, -11.396, 9.798], [-3.924, -8.881, 9.808], [-4.045, -4.129, 9.74], [-4.083, -0.084, 10.137], [-7.921, -3.758, 10.236], [-7.795, -7.84, 10.308], [-3.77, -6.463, 10.515], [-7.223, -1.449, 11.215], [-6.959, -5.653, 11.678], [-1.749, -0.43, 11.66], [-7.02, -9.982, 11.666], [-9.939, -8.942, 11.73], [-2.362, -3.227, 11.732], [-9.684, -6.054, 11.828], [-5.173, -3.276, 11.847], [-5.267, -7.889, 12.042], [-9.769, -11.455, 12.037], [-4.048, -10.489, 13.06], [-7.928, -3.318, 13.228], [-4.007, -5.618, 13.279], [-3.942, -0.953, 13.265], [-7.885, -7.982, 13.428], [-10.623, -8.079, 14.39], [-6.645, -0.888, 14.363], [-1.299, -0.828, 14.411], [-6.64, -10.466, 14.442], [-6.617, -5.635, 14.479], [-9.342, -10.508, 14.489], [-2.565, -3.26, 14.497], [-9.33, -5.664, 14.532], [-5.29, -3.241, 14.555], [-5.29, -8.061, 14.709], [-3.953, -0.843, 15.914], [-3.979, -10.47, 15.846], [-7.979, -8.058, 16.028], [-3.968, -5.651, 15.952], [-7.964, -3.226, 15.881], [-6.633, -10.465, 17.245], [-10.66, -8.049, 17.237], [-6.632, -5.63, 17.272], [-2.607, -3.228, 17.249], [-6.624, -0.82, 17.198], [-9.351, -10.451, 17.257], [-5.341, -8.047, 17.391], [-9.345, -5.643, 17.286], [-5.321, -3.227, 17.274], [-1.304, -0.821, 17.196], [-3.975, -0.812, 18.569], [-3.977, -10.452, 18.591], [-8.006, -8.041, 18.695], [-3.975, -5.63, 18.674], [-7.987, -3.214, 18.578], [-6.647, -10.441, 20.036], [-10.663, -8.037, 20.043], [-6.632, -5.627, 20.06], [-2.621, -3.223, 19.99], [-6.636, -0.806, 19.985], [-9.36, -10.438, 20.04], [-5.346, -8.041, 20.106], [-9.342, -5.638, 20.045], [-5.334, -3.221, 20.005], [-1.323, -0.804, 19.962], [-3.976, -0.818, 21.239], [-3.992, -10.45, 21.294], [-7.994, -8.036, 21.36], [-3.966, -5.65, 21.343], [-8.001, -3.193, 21.223]]}}], "notes_on_the_results": {"notes": ["at hole barriers under 0.02 eV the Fermi level is inside r²SCAN's own valence band, whose holes may hold the barrier up", "in 2 of its 4 cells the two crystals have mixed, so the interface isn't abrupt: the barrier there is that of the mixed layer found, and not of the contact's own crystal and face, and the interface energy includes the heat of that reaction, as far as this thin cell and short search let it go", "the search could add or remove atoms at the chemical potentials given, as if from a reservoir, and the interface energy includes what that gained; had the two crystals been their only source, with pure elements left over, the same cells would give 1.10 J/m², or less if those elements reacted in turn"]}, "run_times": ["structure search with the learned potential PET-MAD, 6 runs (83 to 196 atoms): 513 to 1,101 s each on 16 vCPUs (AMD EPYC).", "r²SCAN relaxation in our DFT code, 3 runs (125 to 153 atoms): 237 to 557 s each on 16 vCPUs (AMD EPYC).", "r²SCAN single point in our DFT code (125 atoms): 1,211 s on 16 vCPUs (AMD EPYC).", "r²SCAN single point in our DFT code, 3 runs (144 to 186 atoms): 133 to 281 s each on 60 vCPUs (AMD EPYC, Intel Xeon).", "r²SCAN relaxation in our DFT code (186 atoms): 217 s on 60 vCPUs (AMD EPYC)."]}